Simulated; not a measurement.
{"formula": "Y2PdZn3Ga4", "space_group": "P-4m2", "property": "electric field gradients and quadrupole couplings", "method": {"name": "r²SCAN", "program": "our DFT code", "known_error": "In our tests on 74 crystals, 83 quadrupole couplings of various elements lay typically 10% from the measured ones, and within 25% four times in five, though small ones can be far off."}, "notes": ["The gradients are for atoms at rest. Vzz is the tensor's principal value of largest size. A coupling is the size of eQVzz/h, for the isotope's tabulated quadrupole moment Q (Stone, IAEA, INDC(NDS)-0833, 2021). A site's number counts its element's sites in the structure's order.", "The gradient at Pd is what is left of large parts that cancel. In our repeats of gradients over 0.3 × 10²¹ V/m² that passed our other checks, our DFT code's and VASP's sizes differed by over a quarter at 3 of 36 sites of Pd and 12 of 55 of Pt."], "caution": "Some of these results are doubtful; see the notes after them.", "structure": {"cell": {"a": 4.127, "c": 10.569}, "sites": [["Y", "2g", 0, 0.5, 0.2489], ["Pd", "1a", 0, 0, 0], ["Zn", "1b", 0.5, 0.5, 0], ["Zn", "2g", 0, 0.5, 0.6384], ["Ga", "1c", 0.5, 0.5, 0.5], ["Ga", "1d", 0, 0, 0.5], ["Ga", "2g", 0, 0.5, 0.8651]], "relaxed_in": "r²SCAN", "starting_structure": "a calculated one from the Alexandria database"}, "values": {"sites": {"Y": {"Vzz_1e21_V_per_m2": 3.09, "asymmetry": 0.29}, "Pd": {"Vzz_1e21_V_per_m2": -2.56, "asymmetry": 0.0, "isotope": "105Pd", "quadrupole_coupling_size_MHz": 40.8, "highest_NQR_line_MHz": 12.2}, "Zn1": {"Vzz_1e21_V_per_m2": -0.56, "asymmetry": 0.0, "isotope": "67Zn", "quadrupole_coupling_size_MHz": 1.65, "highest_NQR_line_MHz": 0.496}, "Zn2": {"Vzz_1e21_V_per_m2": -0.23, "asymmetry": 0.26, "isotope": "67Zn", "quadrupole_coupling_size_MHz": 0.682, "highest_NQR_line_MHz": 0.202}, "Ga1": {"Vzz_1e21_V_per_m2": -5.7, "asymmetry": 0.0, "Vzz_axis": "along c", "isotope": "69Ga", "quadrupole_coupling_size_MHz": 23.6, "highest_NQR_line_MHz": 11.8}, "Ga2": {"Vzz_1e21_V_per_m2": -5.3, "asymmetry": 0.0, "Vzz_axis": "along c", "isotope": "69Ga", "quadrupole_coupling_size_MHz": 21.9, "highest_NQR_line_MHz": 11.0}, "Ga3": {"Vzz_1e21_V_per_m2": -1.79, "asymmetry": 0.1, "Vzz_axis": "at right angles to c", "isotope": "69Ga", "quadrupole_coupling_size_MHz": 7.41, "highest_NQR_line_MHz": 3.71}}}, "ground_state": {"method": "r²SCAN", "program": "our DFT code", "energy_above_hull_meV_per_atom": 40, "magnetic_order": "none"}, "notes_on_the_results": {"notes": ["By Löwdin's projections, Ga1's p orbital along the axis of Vzz holds 1.08 electrons, and the two across it 0.81 each on average; Ga2's p orbital along the axis of Vzz holds 1.07 electrons, and the two across it 0.82 each on average; Ga3's p orbital along the axis of Vzz holds 0.95 electrons, and the two across it 0.98 each on average. These counts move charge from anions to cations, so they compare only between sites with like neighbours, and to about 0.03 electron. In our tests such counts followed large changes of a gradient, but not always those of about 10%.", "At Y, Pd, Zn1 and Zn2, a coarser mesh of k-points may change the gradient by up to a quarter, or by 0.04 × 10²¹ V/m² where it is small."]}, "run_times": {"this_property": ["Our DFT code, r²SCAN single point with electric field gradients (10 atoms, 2,250 k-points): 29 s on 16 vCPUs (AMD EPYC).", "Our DFT code, r²SCAN single point with electric field gradients (10 atoms, 968 k-points): 48 s on 4 vCPUs (AMD EPYC).", "Our DFT code, r²SCAN single point (10 atoms, 486 k-points): 42 s on 4 vCPUs (AMD EPYC).", "Together these used 14 vCPU-minutes."]}}